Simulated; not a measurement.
{"formula": "Ba2Eu3Cu2Mn2O12", "space_group": "I4/mmm", "property": "magnetic ground state among collinear orders", "method": {"name": "r²SCAN+U (U = 1.7 eV on Mn)", "program": "dft", "known_error": "On oxides and halides with a U in our tests, it told rightly whether a magnet has a net moment or is an antiferromagnet in 158 of 184, missed measured ordered moments by 0.3 μB on average, and gave an order to 10 of 11 that really have none. Its competing phases and elements may have used one too. Put on one zero, their energies agreed within 0.13 meV per atom in nine of ten, but about one magnetic run in fifty ended in another state."}, "notes": ["The moments are spins alone, and a site's is that within a sphere whose radius is about 0.4 of its atom's shortest bond.", "A label such as Eu1 counts that element's sites, in the structure's order.", "The polarisation is averaged over about 0.1 eV.", "Moments that are too large can reverse the polarisation's sign, as they do in iron.", "Eu's filled 4f levels lie too high, and can add states of one spin at the Fermi level, so the polarisation may be far too large.", "r²SCAN puts Eu's filled 4f levels too high, which narrows the gap of a compound of divalent Eu or closes it, and its volume can be 5% too small. It also binds trivalent Eu too weakly, by about 0.6 eV for each Eu atom beyond its usual error, in our test against measurement. r²SCAN binds monovalent Cu in oxides too weakly against divalent Cu and the metal, by about 0.1 eV for each Cu atom in our test against measurement. So it makes Cu₂O unstable against CuO and Cu, though the real one is stable."], "caution": "Some of these results are doubtful; see the notes after them.", "structure": {"cell": {"a": 3.857, "c": 35.624}, "sites": [["Ba", "4e", 0, 0, 0.1041], ["Eu", "2a", 0, 0, 0], ["Eu", "4e", 0, 0, 0.2123], ["Cu", "4e", 0, 0, 0.453], ["Mn", "4e", 0, 0, 0.3347], ["O", "4e", 0, 0, 0.2773], ["O", "4e", 0, 0, 0.386], ["O", "8g", 0, 0.5, 0.0419], ["O", "8g", 0, 0.5, 0.1698]], "relaxed_in": "r²SCAN+U (U = 1.7 eV on Mn)", "starting_structure": "a measured one from the Crystallography Open Database"}, "values": {"magnetic_order": "ferrimagnetic", "kind_of_order_is_decided_in_this_method": false, "net_moment_μB_per_formula_unit": 0.41, "magnetisation_T": 0.018, "site_moments_μB": {"Eu1": -6.06, "Eu2": 6.15, "Cu": 0.12, "Mn": -2.78, "O3": 0.07}, "spin_polarisation_at_fermi_level_percent": 51, "list_of_orders": [{"order": "the ground state's order (spins opposed in none of the Mn–Mn pairs at 3.86 Å, none at 6.62 Å, all of the Eu2–Mn pairs at 3.20 Å and none of the Eu1–Mn pairs at 6.49 Å)", "energy_meV_per_magnetic_atom": -4.2}, {"order": "Eu opposed to Mn (spins opposed in none of the Mn–Mn pairs at 3.86 Å, none at 6.62 Å, all of the Eu2–Mn pairs at 3.20 Å and all of the Eu1–Mn pairs at 6.49 Å)", "energy_meV_per_magnetic_atom": -3.1}, {"order": "spins opposed in none of the Mn–Mn pairs at 3.86 Å, all at 6.62 Å, all of the Eu2–Mn pairs at 3.20 Å and half of the Eu1–Mn pairs at 6.49 Å", "energy_meV_per_magnetic_atom": -1.8}, {"order": "parallel spins", "energy_meV_per_magnetic_atom": 0}, {"order": "spins opposed in all of the Mn–Mn pairs at 3.86 Å, half at 6.62 Å, half of the Eu2–Mn pairs at 3.20 Å and half of the Eu1–Mn pairs at 6.49 Å", "energy_meV_per_magnetic_atom": 32}]}, "ground_state": {"method": "r²SCAN+U", "program": "dft", "energy_above_hull_meV_per_atom": 3}, "notes_on_the_results": {"notes": ["By their coarse meshes of k-points, the list's energies can be several meV off.", "Its Eu has a moment of about 6 μB, which marks it as trivalent, or nearly so. The real trivalent ion has no moment in its ground state, since its orbital moment, which is left out here, cancels its spin. r²SCAN+U also puts its one empty majority-spin 4f level at or just above the Fermi level, which closes any real gap or makes it far too narrow.", "The magnetic order is undecided, since the lowest states are too close to rank with confidence. One of them has a net moment of 12.3 μB per formula unit, and the values are for another. Eu spins are parallel out to 6.66 Å, and opposed in all of the Eu1–Eu2 pairs at 7.56 Å and in none of the Eu1–Eu1 pairs at 7.71 Å. The pairs of Mn spins that O bridges at over 140° are Mn–O–Mn at 3.86 Å (170°).", "This is the lowest state found from 64 collinear starts. The list's distances and energies, per Eu or Mn atom, are from rougher runs with fewer k-points, on the structure relaxed from parallel spins. With the full k-points, and relaxed only where that promised a gain, this state lies 3.4 meV per Eu or Mn atom below parallel spins. Relaxing this order promised next to no gain, so its structure is the one to which the parallel start relaxed. The list leaves out further states, from −1.6 up.", "The electrons with a U may settle in several states, and this is the lowest that a search found in this cell.", "The crystal comes out as a metal with its U, which suits insulators: a U favours moments, and an order of charges or orbitals that would open a gap can be missed."]}}